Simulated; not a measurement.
{"property": "binding of a point defect to a dislocation", "host": "SiC", "host_structure": "4H", "dislocation": "Frank partial of vacancy type", "burgers_vector": "1/4[0001], 2.52 Å long", "line": "⟨11-20⟩", "fault_plane": "(0001)", "core": "Si core", "form": "a bonding that a classical potential proposed, split or spread over 6 Å", "defect": "interstitial N", "series": ["Interstitials at the Frank partial of vacancy type (Si core) in 4H-SiC, by defect", "Interstitial N at the dislocations of 4H-SiC, by dislocation"], "definition": "The defect's energy in the perfect crystal less that at its best place found at the core, each over the same cell without it, so that a positive value means attraction. The defect is defined by the atoms added and removed, and may take any shape. The main value has the Fermi level at the middle of each method's own gap, and on each side the charge that HSE06 makes stable there, among those found. The cores' own bands keep their filling.", "cell": "A periodic cell of 720 atoms, 12.3 Å long along the line, has two straight dislocations of opposite sign, joined by a ribbon of Frank stacking fault. Each lies 16 Å from the nearest other, and the cell was strained to cancel its mean stress, except along the line. The two cores are chemically unlike. One dislocation takes the defect.", "method": "Plane-wave PAW DFT in our DFT code, at 0 K, with no vibrations or spin–orbit coupling. Every run has a cutoff of 330 eV (the middle of its fade, and below the program's default for many elements) and Gaussian smearing of 0.01 eV. r²SCAN relaxed the structures, at its own lattice. The values in HSE06 and a dielectric-dependent r²SCAN hybrid (15.1% exact exchange, which is 1/ε∞ in r²SCAN) are single points on those. Each supercell's energy follows our DFT code's search for lower electronic states, magnetic ones included. The reference is a perfect supercell of 768 atoms with the same length along the line. Forces are under 0.02 eV/Å, at the k-point (¼, ¼, ¼). Charged cells have Kumagai and Oba's correction, with r²SCAN's static permittivity (a mean of 10.0), and the two cells are aligned by the potential at the atoms farthest from the cores. A charge counts only where our own test finds its carriers bound to the defect, and not spread through the cell or along a core. A carrier that only a hybrid's own relaxation would trap is missed.", "search": "At the core the learned potential PET-MAD made 96 relaxations, from unlike hollows and other places and from random leaps. At each charge of the main search another learned potential relaxed 76 starts. In 176 more in all, the interstitial had changed places with a near atom. DFT relaxed 14 structures: the lowest of those, and at other charges its own lowest and some with a bond opened. The perfect crystal was searched likewise, with 25 in DFT.", "known_errors": "This kind of calculation missed its small check against measurements. In Si, r²SCAN binds neutral O 44% and neutral B 90% more strongly than measured, and neutral Au 53% more weakly, though measurements average over sites. A weaker check of sites, mostly against images of nitride alloys, passed with 9 of 10: in eight cases in GaN, AlN and diamond (four from one experiment) r²SCAN puts the solute on the observed side of the core, as its size alone would, and in GaN it picks the dislocation that gathers more Al, but not the one that gathers more Mg. Binding energies in other hosts, and the charge levels, are unchecked. In 15 repeats, a cell with 1.8 times the atoms changed r²SCAN's binding by 0.025 eV (3%) on average, and by up to 0.08 eV (20%) for a charged dopant in GaAs. In 5, a longer line changed it by 0.016 eV (1%) on average. In 29 random cases, two searches from different seeds, one twice as wide and neither with exchanges of atoms, gave main values within 0.05 eV in 25. For a vacancy and an interstitial in SiC they differed by 0.6 and 0.7 eV (19 and 66%). In 6 cases the energy at some charge differed by over 0.1 eV, so the other charges and the levels are less sure. On 67 bindings in 14 semiconductors, r²SCAN in VASP differed by 0.024 eV (2%) on average, and at most by 0.18 eV (43%), for Cu in InP. That leaves out five in which VASP ended in another spin state, and those in which it gave no value. In 58 tests of r²SCAN, PBEsol and RPBE on small cells, these settings gave forces within 0.5% of those at 600 eV with the default cores.", "doubts": ["Some of these results are doubtful; see the notes after them."], "charge": {"at_the_core": 0, "in_the_perfect_crystal": 0}, "binding_energy_eV": {"r²SCAN": 5.22, "HSE06": 5.04, "dielectric-dependent r²SCAN hybrid": 5.17}, "agreement": "All find attraction. They span 0.18 eV, or 3% of their mean size.", "by_charge": {"+3": {"r²SCAN at the core": "4 Si at 1.70–1.92 Å, 0.0 μB, but not stable while the clean core is neutral, so the core itself may hold these carriers", "r²SCAN in the perfect crystal": "4 Si at 1.86–1.91 Å, 0.0 μB"}, "+2": {"r²SCAN at the core": "4 Si at 1.70–1.90 Å, 1.0 μB, but not stable while the clean core is neutral, so the core itself may hold these carriers", "r²SCAN in the perfect crystal": "4 Si at 1.87–1.91 Å, 1.0 μB"}, "+1": {"r²SCAN at the core": "3 Si at 1.75–1.87 Å, 0.0 μB", "r²SCAN in the perfect crystal": "1 C + 2 Si at 1.32–1.77 Å, 0.0 μB", "binding_eV": {"r²SCAN": 5.64, "HSE06": 5.52}}, "0": {"r²SCAN at the core": "3 Si at 1.75–1.87 Å, 1.0 μB", "r²SCAN in the perfect crystal": "1 C + 2 Si at 1.38–1.71 Å, 1.0 μB", "binding_eV": {"r²SCAN": 5.22, "HSE06": 5.04}}, "−1": {"r²SCAN at the core": "3 Si at 1.75–1.87 Å, 0.0 μB", "r²SCAN in the perfect crystal": "1 C + 1 Si at 1.43–1.63 Å, 0.0 μB", "binding_eV": {"r²SCAN": 5.31, "HSE06": 5.09}}, "−3": {"r²SCAN at the core": "leaves electrons in a band", "r²SCAN in the perfect crystal": "leaves electrons in a band"}}, "charge_levels": {"about": "Transitions between the charges that count, in eV above the perfect crystal's valence edge, so with no shallow, hydrogen-like ones. HSE06 has only the charges that r²SCAN makes stable in or near its gap, at the core or in the crystal. The core's are given only within the window in which the clean core stays neutral, as judged by the clean array's bands and by opening a bond to trap two carriers.", "r²SCAN": {"crystal's_gap": 2.61, "in_the_perfect_crystal": {"+3/+2": 0.32, "+2/+1": 0.39, "+1/0": 0.55, "0/−1": 1.71}, "window": [0.57, 1.74], "at_the_core": {"+1/0": 0.97, "0/−1": 1.62}, "binding_eV_with_the_Fermi_level_at_the_window's_ends": [5.61, 5.31]}, "HSE06": {"crystal's_gap": 3.14, "in_the_perfect_crystal": {"+3/+2": 0.66, "+2/+1": 0.68, "+1/0": 0.92, "0/−1": 2.03}, "window": [0.59, 2.27], "at_the_core": {"+1/0": 1.41, "0/−1": 1.99}, "binding_eV_with_the_Fermi_level_at_the_window's_ends": [5.37, 5.09]}}, "by_place": {"about": "r²SCAN's binding at each unlike place that it relaxed, with the charge −1 there and in the perfect crystal.", "columns": ["x from the core's middle (Å)", "y", "the clean site's volume (% over the crystal's)", "nearest atoms", "binding (eV)"], "rows": [[0.4, -0.8, 10.3, "3 Si at 1.75–1.87 Å", 5.31], [0.3, -0.9, 10.3, "3 Si at 1.72–1.88 Å", 5.13], [-1.8, 1.2, 8.7, "4 Si at 1.69–1.95 Å", 4.77]]}, "structures_in_r²SCAN": {"about": "Of the main states. Atoms are given in Å from the guest, with z along the line, and at the core y normal to (0001). The crystal's nearest neighbours are 1.89 Å apart. An interstitial's clean site is the six nearest atoms of the clean cell. A Löwdin charge depends on its basis, and suits only a comparison of the two places.", "clean_core": {"period_ang": 3.08, "in_6.16_ang_of_line": {"rings_of_3_4_5_or_7_atoms": {"5": 6, "7": 10}, "atoms_without_their_four_usual_neighbours": {"Si bonded to 3 C and 1 Si": 8}}, "shortest_and_longest_bonds_ang": {"Si–C": [1.82, 2.07], "Si–Si": [2.26, 2.51]}, "least_and_greatest_bond_angle_deg": [85, 136]}, "at_the_core": {"ang_from_the_core's_middle": 0.8, "side": "away from the extra half-plane (stretched)", "clean_site's_Voronoi_volume_percent_over_the_crystal's": 10.3, "electron's_potential_energy_at_the_clean_site_over_the_far_atoms'_eV": -0.04, "nearest_atoms": "3 Si at 1.75–1.87 Å", "host_atoms_that_moved_over_0.3_bonds": 2, "Lowdin_charge_e": -0.97, "moment_added_to_the_cell_muB": 1.0, "atoms": ["N 0.00 0.00 0.00", "Si -1.74 0.23 0.01", "Si 0.03 -1.79 0.00", "Si 1.48 1.15 0.00", "C -1.89 1.99 0.01", "C 0.88 -2.31 -1.55", "C 0.88 -2.30 1.55", "C 2.42 0.69 -1.58", "C 2.45 0.69 1.55", "C -2.56 -0.37 -1.55", "C -2.56 -0.37 1.57", "C -1.71 -2.69 0.01", "Si 2.54 -1.33 -1.57", "Si 2.55 -1.33 1.57", "Si -1.41 2.45 1.79", "Si -1.43 2.45 -1.80", "Si -1.44 -0.05 -3.06", "Si -1.43 -0.05 3.07"]}, "in_the_perfect_crystal": {"nearest_atoms": "1 C + 2 Si at 1.38–1.71 Å", "host_atoms_that_moved_over_0.3_bonds": 1, "Lowdin_charge_e": -0.73, "moment_added_to_the_cell_muB": 1.0, "guest's_Hirshfeld_moment_muB": 0.1, "relaxation_volume_from_the_cell's_pressure_ang3": 11.4, "atoms": ["N 0.00 0.00 0.00", "C -1.14 0.78 0.00", "Si -0.47 -1.62 0.00", "Si 1.39 1.00 0.00", "C 1.29 -2.19 0.00", "Si -1.69 1.20 1.65", "Si -1.69 1.20 -1.65", "C 2.16 0.44 1.58", "C 2.16 0.44 -1.58", "C -1.49 -2.07 1.52", "C -1.49 -2.07 -1.52", "Si 2.10 -1.47 1.54", "Si 2.10 -1.47 -1.54", "C 1.14 2.89 0.00", "C -0.63 0.48 3.05", "C -0.63 0.48 -3.05"]}}, "notes_on_the_results": {"doubts": ["With the guest taken out again, the dislocation relaxed up to 0.34 eV below the clean cell in r²SCAN. In every method such a fall is taken off the binding of each state whose core has changed in that way, which for the main one is 0.34 eV in r²SCAN, 0.34 eV in HSE06 and 0.41 eV in the dielectric-dependent r²SCAN hybrid. A state that is only about halfway there is unsure by the whole fall, and a level includes any difference between its two charges' falls."]}, "run_times": ["r²SCAN relaxation of the host alone in the dipole's cell, with a search for lower electronic states, in our DFT code (720 atoms): 504 s on 16 vCPUs (AMD EPYC).", "a search of a defect's sites and shapes, with the learned potential PET-MAD, 2 runs (720 to 768 atoms): 390 to 497 s each on 16 vCPUs (AMD EPYC, Intel Xeon).", "r²SCAN relaxation of the defect in the dipole's cell, with a search for lower electronic states, in our DFT code, 14 runs (721 atoms): 25 to 67 s each on one H100.", "relaxations with a learned potential, and not DFT, 20 runs (721 to 769 atoms): 14 to 29 s each on one shared H100.", "r²SCAN relaxation of the host after the guest has left, in the dipole's cell, with a search for lower electronic states, in our DFT code, 5 runs (720 atoms): 30 to 44 s each on one H100.", "HSE06 single point of the defect in the dipole's cell, with a search for lower electronic states, in our DFT code, 4 runs (721 atoms): 42 to 46 s each on one H100.", "HSE06 single point of the host alone in the dipole's cell, with a search for lower electronic states, in our DFT code (720 atoms): 39 s on one H200.", "HSE06 single point of the host after the guest has left, in the dipole's cell, with a search for lower electronic states, in our DFT code (720 atoms): 42 s on one H100.", "r²SCAN relaxation of carriers that the clean core traps, in the dipole's cell, with a search for lower electronic states, in our DFT code, 2 runs (720 atoms): 547 to 781 s each on 16 vCPUs (AMD EPYC).", "HSE06 single point of carriers that the clean core traps, in the dipole's cell, with a search for lower electronic states, in our DFT code (720 atoms): 39 s on one H200.", "dielectric-dependent r²SCAN hybrid single point of the defect in the dipole's cell, with a search for lower electronic states, in our DFT code (721 atoms): 64 s on one H100.", "dielectric-dependent r²SCAN hybrid single point of the host alone in the dipole's cell, with a search for lower electronic states, in our DFT code (720 atoms): 57 s on one H200.", "dielectric-dependent r²SCAN hybrid single point of the host after the guest has left, in the dipole's cell, with a search for lower electronic states, in our DFT code (720 atoms): 57 s on one H100.", "r²SCAN relaxation of the host alone in the perfect supercell, with a search for lower electronic states, in our DFT code (768 atoms): 617 s on 16 vCPUs (AMD EPYC).", "r²SCAN relaxation of the defect in the perfect supercell, with a search for lower electronic states, in our DFT code, 25 runs (769 atoms): 26 to 222 s each on one H100.", "HSE06 single point of the defect in the perfect supercell, with a search for lower electronic states, in our DFT code, 5 runs (769 atoms): 47 to 74 s each on one H100.", "HSE06 single point of the host alone in the perfect supercell, with a search for lower electronic states, in our DFT code (768 atoms): 44 s on one H200.", "dielectric-dependent r²SCAN hybrid single point of the defect in the perfect supercell, with a search for lower electronic states, in our DFT code (769 atoms): 64 s on one H100.", "dielectric-dependent r²SCAN hybrid single point of the host alone in the perfect supercell, with a search for lower electronic states, in our DFT code (768 atoms): 69 s on one H200."]}